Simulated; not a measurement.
{"formula": "ZrS3", "space_group": "P2_1/m", "property": "electric field gradients and quadrupole couplings", "method": {"name": "r²SCAN+rVV10", "program": "dft", "known_error": "In our tests on 74 crystals, 83 quadrupole couplings of various elements lay typically 10% from the measured ones, and within 25% four times in five, though small ones can be far off."}, "notes": ["The gradients are for atoms at rest. Vzz is the tensor's principal value of largest size. A coupling is the size of eQVzz/h, for the isotope's tabulated quadrupole moment Q (Stone, IAEA, INDC(NDS)-0833, 2021). A site's number counts its element's sites in the structure's order.", "The remaining notes are on the crystal's structure and ground state.", "The gap in r²SCAN+rVV10 is typically 20 to 30% too narrow, by our tests."], "values": {"sites": {"Zr": {"Vzz_1e21_V_per_m2": 1.0, "asymmetry": 0.4, "isotope": "91Zr", "quadrupole_coupling_size_MHz": 4.26, "highest_NQR_line_MHz": 1.24}, "S1": {"Vzz_1e21_V_per_m2": 22.4, "asymmetry": 0.11, "Vzz_axis": "towards a neighbouring S", "isotope": "33S", "quadrupole_coupling_size_MHz": 37.6, "highest_NQR_line_MHz": 18.8}, "S2": {"Vzz_1e21_V_per_m2": 22.5, "asymmetry": 0.11, "Vzz_axis": "towards a neighbouring S", "isotope": "33S", "quadrupole_coupling_size_MHz": 37.8, "highest_NQR_line_MHz": 18.9}, "S3": {"Vzz_1e21_V_per_m2": -1.59, "asymmetry": 0.8, "Vzz_axis": "along b", "isotope": "33S", "quadrupole_coupling_size_MHz": 2.66, "highest_NQR_line_MHz": 1.46}}}, "structure": {"cell": {"a": 5.147, "b": 3.637, "c": 9.014, "beta": 97.38}, "sites": [["Zr", "2e", 0.2153, 0.25, 0.3453], ["S", "2e", 0.0274, 0.25, 0.8284], ["S", "2e", 0.626, 0.25, 0.8316], ["S", "2e", 0.7375, 0.25, 0.4456]], "relaxed_in": "r²SCAN+rVV10", "starting_structure": "a calculated one from the Materials Project"}, "ground_state": {"method": "r²SCAN+rVV10", "program": "dft", "energy_above_hull_meV_per_atom": 0, "magnetic_order": "none"}, "notes_on_the_results": {"notes": ["By Löwdin's projections, S1's p orbital along the axis of Vzz holds 1.06 electrons, and the two across it 1.62 each on average; S2's p orbital along the axis of Vzz holds 1.06 electrons, and the two across it 1.62 each on average; S3's p orbital along the axis of Vzz holds 1.58 electrons, and the two across it 1.56 each on average. These counts move charge from anions to cations, so they compare only between sites with like neighbours, and to about 0.03 electron. They can explain a change of tens of percent in a gradient, but no smaller one."]}, "run_times": {"this_property": ["r²SCAN+rVV10 single point with electric field gradients (8 atoms, 210 k-points): 14 s on 4 vCPUs (Intel Xeon).", "r²SCAN+rVV10 single point (8 atoms, 210 k-points): 15 s on 4 vCPUs (AMD EPYC).", "Together these used 1.9 vCPU-minutes."]}}